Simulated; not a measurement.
{"formula": "CuGeTe4", "space_group": "C2/m", "property": "orbital make-up of the electronic states", "method": {"name": "r²SCAN+rVV10, with Löwdin's projections of the states", "program": "our DFT code", "known_error": "In our tests on 61 crystals, our DFT code and VASP agreed within 0.05 eV on a centre and 1 point on a share nine times in ten, but another choice of orbitals often changes a share by 10 to 60% of itself, and typically moves a centre by 0.1 eV, or by 0.3 for an early metal's d and 0.7 for a metal's p."}, "notes": ["Our DFT code projects the states on free atoms' orbitals, made orthogonal by Löwdin's method, and our own script averages over energy, so counts and shares are approximate.", "A shell's centre is the mean energy of the middle 80% of its filled states, over all its element's atoms, and its marks are the means around their 10% and 90% points. Its count includes its share of the bonds, so a formally empty shell has one too.", "Energies are from the Fermi level, and states are counted down to −12 eV, or −17 for Ge 4s, Ge 4p, Te 5s and Te 5p. A shell may have gaps between its marks, so its centre is a mean and needn't be a level. Weight in a distant band can pull a mark far out, and the centre too.", "Densities of states are of both spins, and are converged to about 5%, except beside narrow peaks and in dips. Those at the Fermi level are averaged over about 0.1 eV, so beside a steep edge they take in its tail.", "The rest of the states lies in shells that aren't named, such as most elements' outer s, or in no orbital, as between the atoms. Most metals' empty p shells aren't projected on, so their neighbours' counts and shares take in part of that weight.", "These states are calculated without spin–orbit coupling, which would split Te 5p."], "structure": {"cell": {"a": 12.665, "b": 4.086, "c": 7.015, "beta": 123.88}, "sites": [["Cu", "2a", 0, 0, 0], ["Ge", "2d", 0, 0.5, 0.5], ["Te", "4i", 0.1421, 0, 0.8266], ["Te", "4i", 0.3571, 0, 0.7]], "relaxed_in": "r²SCAN+rVV10", "starting_structure": "a calculated one from the Alexandria database"}, "values": {"filled_shells": {"Cu 3d": {"electrons_per_atom": 9.7, "centre_eV": -3.23, "lower_mark_eV": -4.1, "upper_mark_eV": -2.2}, "Ge 4s": {"electrons_per_atom": 1.6, "centre_eV": -8.3, "lower_mark_eV": -12.7, "upper_mark_eV": -2.4}, "Ge 4p": {"electrons_per_atom": 2.5, "centre_eV": null, "lower_mark_eV": null, "upper_mark_eV": -1.1}, "Te 5s": {"electrons_per_atom": 1.9, "centre_eV": -11.45, "lower_mark_eV": -13.1, "upper_mark_eV": -6.2}, "Te 5p": {"electrons_per_atom": 4.1, "centre_eV": -3.23, "lower_mark_eV": -6.5, "upper_mark_eV": -0.7}}, "states_at_the_fermi_level_per_eV_per_atom": 0.55, "mean_states_per_eV_per_atom_in_ranges_from_the_fermi_level": {"−1.5 to 0 eV": 0.55, "−0.3 to 0 eV": 0.56, "0 to 0.3 eV": 0.51, "0 to 1.5 eV": 0.52}, "shares_at_the_fermi_level_percent": {"Te 5p": 77, "Cu 3d": 6, "Ge 4p": 5, "Ge 4s": 4, "Te 5s": 3, "the rest": 5}, "states_at_the_fermi_level_per_eV_per_atom_of_its_element": {"Cu 3d": 0.21, "Ge 4s": 0.12, "Ge 4p": 0.17, "Te 5s": 0.022, "Te 5p": 0.63}}, "ground_state": {"method": "r²SCAN+rVV10", "program": "our DFT code", "energy_above_hull_meV_per_atom": 98, "magnetic_order": "none"}, "notes_on_the_results": {"notes": ["Part of Ge 4p lies far down, among the s bands, which pull its lower mark down to −11.9 eV, and can pull its centre too, which comes out at −4.46 eV, so neither is given as a value.", "Within 1.5 eV of the Fermi level the density of states, per eV and atom and averaged over about 0.1 eV, is highest (0.67) at the lower end of that range. Within 1.5 eV of the Fermi level it is lowest (0.33) at the upper end of that range."]}, "run_times": {"this_property": ["Our DFT code, r²SCAN+rVV10 single point with density of states (6 atoms, 10×10×10 k-mesh, 19×19×19 k-mesh for the density of states): 52 s on 16 vCPUs (AMD EPYC)."]}}